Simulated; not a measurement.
{"material": "amorphous W₇₃Ni₂₇", "family": "amorphous metals", "design": {"base": "W", "second": "Ni", "second_percent": 27, "third": null, "third_percent": 0, "fourth": null, "fourth_percent": 0}, "nominal_atomic_percent": {"Ni": 27.0, "W": 73.0}, "method": "One cell of this glass, which learned potentials quenched from the melt and DFT then relaxed. One cell's values scatter about the glass's. So fast a quench leaves more disorder than a real glass has, and the composition may really crystallise or unmix. VASP then calculated the cells in r²SCAN at one k-point, without spin. A cell counts as relaxed if no force is over 0.15 eV/Å. For the moduli, our DFT code relaxed the atoms of this cell further, to a tolerance of 0.01 eV/Å, in r²SCAN at one k-point, at VASP's volume and with spin treated as in VASP. No atom moved by more than 0.04 Å. Our DFT code then relaxed the atoms again under each of six strains, at ±1%. A cell gives no moduli if an atom then moves by over 0.15 Å. One k-point is coarse for a metal, so a finer mesh could move the moduli either way. The moduli are Voigt's averages, an upper bound. Neighbours are counted within the mean of their solid-angle shells, and their means are over the atoms. The mean bond length averages each kind of bond's median. The formation energy is from the elements' crystals and molecules, whose runs had their own cutoff and k-meshes, with no correction.", "check_against_measurements": {"summary": "Against measurements on amorphous metals, this method's mean error, and its root-mean-square error in a change, were: density 3% high and 9% (31 cases); Young's modulus 9% low and 17% (58 cases, and 2 with no value). Over amorphous materials of all sorts, they were 1% high and 2% for 50 bond lengths, and 1% high and 13% for 53 coordination numbers. No formation energy or thermal conductivity was compared. Magnetisations were compared almost only for alloys rich in Fe, Co and Ni. The spins start parallel, so a dilute alloy can keep a moment here and really be no ferromagnet, as Co₄₅Y₅₅ did, with 0.12 T. Moduli for which DFT relaxed the atoms under strain, as here, weren't compared with measurements. In those that were, a learned potential proposed how the atoms shift, which relaxes them less fully, and so gives stiffer values. So this record's method is probably further below measured moduli, on average, than that comparison shows.", "properties": {"density": {"bar": "missed, with an error in a change of 9%, against a bar of 5.5% and 80% for predicting no change", "least_change_taken_as_resolved": "10%"}, "Young's modulus": {"bar": "unchecked", "least_change_taken_as_resolved": "22%"}}}, "atoms_in_the_cell": {"Ni": 27, "W": 73}, "density_g_per_cm3": 16.891, "youngs_modulus_gpa": 187.312, "mean_coordination": 12.68, "mean_bond_length_angstrom": 2.772, "formation_energy_ev_per_atom": 0.296, "bulk_modulus_gpa": 273.279, "shear_modulus_gpa": 67.584, "failures": [], "structure_from_the_learned_potential": {"cubic_cell_side_angstrom": 11.376, "positions_angstrom": {"Ni": [[10.54, 7.098, 1.45], [7.98, 2.858, 6.584], [7.368, 8.868, 2.816], [6.885, 6.531, 2.818], [8.994, 9.041, 8.254], [7.89, 1.844, 1.466], [9.651, 8.614, 5.872], [3.601, 6.999, 4.354], [1.789, 2.928, 5.334], [5.472, 5.949, 5.729], [8.484, 0.724, 5.769], [8.716, 8.523, 0.658], [8.878, 5.641, 9.405], [1.168, 0.529, 5.628], [7.287, 3.049, 8.861], [9.74, 6.685, 7.253], [3.189, 9.408, 4.317], [3.631, 11.304, 8.44], [7.304, 10.789, 7.432], [5.695, 3.648, 6.989], [8.471, 10.702, 0.91], [11.114, 3.969, 4.008], [3.889, 5.707, 10.437], [5.744, 8.27, 4.667], [6.209, 0.206, 1.131], [8.561, 3.628, 10.829], [5.64, 6.273, 0.73]], "W": [[5.062, 9.345, 8.739], [11.341, 9.385, 0.778], [0.475, 9.376, 5.094], [7.615, 9.887, 5.145], [10.035, 7.71, 10.167], [4.889, 5.129, 3.062], [7.452, 5.375, 7.399], [3.026, 6.184, 1.507], [1.266, 7.268, 11.142], [5.005, 10.478, 6.124], [5.902, 2.143, 11.01], [9.965, 3.25, 1.541], [5.294, 10.589, 3.349], [6.133, 1.446, 5.426], [10.39, 0.623, 1.553], [6.952, 4.296, 4.519], [10.721, 4.993, 11.039], [3.545, 1.771, 6.921], [1.382, 0.236, 0.157], [2.974, 9.464, 1.289], [10.296, 11.37, 4.276], [4.747, 8.012, 2.467], [11.041, 2.186, 10.247], [4.367, 3.564, 9.017], [4.111, 7.964, 6.5], [7.824, 0.085, 3.158], [10.442, 10.773, 6.942], [2.348, 9.993, 6.918], [7.122, 7.554, 9.832], [8.036, 6.989, 4.916], [1.869, 4.514, 10.254], [4.451, 10.991, 10.838], [0.333, 5.935, 8.659], [6.205, 9.127, 0.583], [8.279, 6.16, 0.516], [0.258, 8.752, 8.198], [4.193, 8.005, 10.831], [3.353, 0.825, 4.355], [1.313, 10.698, 2.942], [10.869, 6.709, 4.341], [0.338, 4.828, 6.301], [0.949, 0.5, 8.425], [6.942, 8.137, 7.08], [2.142, 9.777, 9.85], [3.61, 1.045, 1.568], [1.435, 3.115, 8.025], [8.477, 1.187, 10.634], [9.833, 9.055, 3.104], [1.463, 7.243, 6.129], [4.264, 3.55, 5.066], [0.645, 1.833, 3.303], [1.399, 7.921, 2.858], [1.309, 2.843, 0.839], [0.659, 5.177, 1.953], [5.834, 1.086, 8.482], [2.874, 3.267, 2.844], [3.051, 5.072, 7.087], [9.166, 5.355, 2.897], [9.971, 3.739, 8.311], [5.157, 6.292, 8.335], [6.437, 4.888, 10.234], [4.27, 3.818, 0.588], [7.017, 4.124, 1.666], [2.059, 5.288, 4.225], [10.359, 10.662, 10.014], [9.113, 1.183, 8.198], [10.662, 2.223, 6.083], [2.666, 7.427, 8.667], [8.824, 2.471, 3.891], [5.681, 2.17, 2.912], [9.273, 4.685, 5.585], [2.912, 1.744, 10.057], [7.469, 10.224, 9.855]]}}, "structure_relaxed_by_dft": {"cubic_cell_side_angstrom": 11.383, "positions_angstrom": {"Ni": [[10.55, 7.092, 1.458], [7.982, 2.889, 6.574], [7.318, 8.938, 2.856], [6.935, 6.594, 2.745], [9.005, 8.926, 8.22], [7.896, 1.836, 1.476], [9.652, 8.619, 5.854], [3.585, 7.054, 4.322], [1.752, 2.91, 5.307], [5.399, 5.911, 5.719], [8.476, 0.756, 5.83], [8.655, 8.421, 0.718], [8.842, 5.705, 9.382], [1.202, 0.452, 5.633], [7.3, 3.105, 8.837], [9.801, 6.677, 7.249], [3.119, 9.491, 4.325], [3.659, 11.372, 8.45], [7.354, 10.815, 7.522], [5.725, 3.597, 6.982], [8.404, 10.622, 0.946], [11.135, 3.98, 4.002], [3.921, 5.687, 10.451], [5.77, 8.21, 4.659], [6.184, 0.22, 1.173], [8.58, 3.597, 10.816], [5.645, 6.259, 0.738]], "W": [[5.057, 9.356, 8.77], [11.337, 9.385, 0.776], [0.462, 9.379, 5.11], [7.603, 9.913, 5.197], [10.061, 7.747, 10.232], [4.924, 5.165, 3.039], [7.447, 5.425, 7.368], [3.034, 6.127, 1.511], [1.296, 7.242, 11.175], [5.05, 10.429, 6.114], [5.95, 2.149, 11.04], [9.98, 3.239, 1.506], [5.295, 10.595, 3.406], [6.102, 1.415, 5.471], [10.371, 0.605, 1.464], [6.966, 4.315, 4.497], [10.764, 5.021, 11.005], [3.507, 1.839, 6.9], [1.349, 0.245, 0.104], [2.966, 9.49, 1.293], [10.298, 11.344, 4.374], [4.744, 8.034, 2.466], [11.075, 2.194, 10.201], [4.381, 3.535, 9.005], [4.114, 7.955, 6.483], [7.864, 0.098, 3.177], [10.332, 10.769, 7.058], [2.39, 9.956, 6.99], [7.067, 7.554, 9.905], [8.052, 7.018, 4.898], [1.909, 4.477, 10.261], [4.47, 10.993, 10.848], [0.387, 5.976, 8.647], [6.204, 9.16, 0.581], [8.348, 6.063, 0.483], [0.294, 8.76, 8.228], [4.188, 7.997, 10.872], [3.344, 0.839, 4.375], [1.225, 10.708, 2.9], [10.87, 6.744, 4.325], [0.367, 4.876, 6.238], [0.97, 0.507, 8.422], [6.882, 8.157, 7.065], [2.161, 9.784, 9.873], [3.602, 1.07, 1.497], [1.382, 3.136, 7.996], [8.42, 1.09, 10.628], [9.821, 9.084, 3.077], [1.505, 7.289, 6.122], [4.281, 3.57, 5.039], [0.561, 1.809, 3.315], [1.419, 7.94, 2.835], [1.269, 2.838, 0.85], [0.637, 5.178, 1.953], [5.851, 1.163, 8.471], [2.863, 3.195, 2.848], [3.086, 5.127, 7.029], [9.145, 5.344, 2.943], [10.064, 3.858, 8.321], [5.16, 6.3, 8.331], [6.415, 4.86, 10.259], [4.289, 3.805, 0.61], [7.048, 4.087, 1.67], [2.069, 5.266, 4.199], [10.32, 10.645, 9.999], [9.228, 1.39, 8.219], [10.713, 2.182, 6.064], [2.685, 7.417, 8.707], [8.844, 2.47, 3.904], [5.667, 2.166, 2.947], [9.284, 4.697, 5.608], [2.909, 1.763, 10.077], [7.523, 10.145, 9.876]]}}, "run_times": ["tight r²SCAN relaxation in our DFT code, 5 runs (100 atoms): 28 to 47 s each on 16 vCPUs (AMD EPYC, Intel Xeon).", "r²SCAN relaxations in our DFT code at a strain of each sign, 25 runs (100 atoms): 56 to 152 s each on 16 vCPUs (AMD EPYC, Intel Xeon)."]}